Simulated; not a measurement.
{"formula": "Sr7CaIr2O12", "space_group": "R32", "property": "a calculation that gave no result", "of": {"calculation": "magnetocrystalline anisotropy", "settings": {"functional": "r2SCAN", "self-consistent": false}}, "method": {"name": "magnetocrystalline anisotropy, for the crystal as relaxed in r²SCAN", "program": "dft"}, "notes": ["The remaining notes are on the crystal's structure and ground state.", "The ground state's two gaps alone don't show whether spin–orbit coupling has inverted the bands.", "The magnetic orders were compared without spin–orbit coupling, which is strong on Ir, and can change which is lowest.", "r²SCAN can choose the wrong magnetic order, or give one to a crystal that really has none."], "caution": "The crystal's structure or ground state is in some doubt; see the notes after the results.", "structure": {"cell": {"a": 9.754, "c": 11.656}, "sites": [["Sr", "3a", 0, 0, 0], ["Sr", "9d", 0.3655, 0, 0], ["Sr", "9e", 0.6366, 0, 0.5], ["Ca", "3b", 0, 0, 0.5], ["Ir", "6c", 0, 0, 0.2536], ["O", "18f", 0.0251, 0.8442, 0.6434], ["O", "18f", 0.0255, 0.1833, 0.152]], "relaxed_in": "r²SCAN", "starting_structure": "a calculated one from the Materials Project"}, "ground_state": {"method": "r²SCAN", "program": "dft", "energy_above_hull_meV_per_atom": 2, "magnetic_order": "ferromagnetic"}, "notes_on_the_results": {"notes": ["The anisotropy is not settled, since second variation couldn't be solved, and self-consistent runs alone aren't made for an order of so low a symmetry. The finest k-mesh has 48 points, with a smearing of 0.05 eV.", "The remaining notes are on the crystal's structure and ground state.", "A distortion to a lower symmetry strains the crystal by up to 0.8% and shifts atoms by up to 0.04 Å, which is averaged out in the structure that is given.", "Without a U, the gap in r²SCAN of a compound with moments on an open d shell can be several times too narrow."]}, "run_times": {"this_calculation": ["r²SCAN single point with force-theorem magnetic anisotropy, stopped by an error (22 atoms, 48 k-points, spin-polarised): 1.9 min on 16 vCPUs (AMD EPYC).", "r²SCAN single point (22 atoms, 48 k-points, spin-polarised): 27 s on 16 vCPUs (AMD EPYC).", "pymatgen, Ewald sums of magnetic dipoles: 1 s on 4 vCPUs (AMD EPYC).", "Together these used 38 vCPU-minutes."]}}